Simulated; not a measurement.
{"formula": "ScSi2", "space_group": "Cmcm", "property": "orbital make-up of the electronic states", "method": {"name": "r²SCAN, with Löwdin's projections of the states", "program": "our DFT code", "known_error": "In our tests on 61 crystals, our DFT code and VASP agreed within 0.05 eV on a centre and 1 point on a share nine times in ten, but another choice of orbitals often changes a share by 10 to 60% of itself, and typically moves a centre by 0.1 eV, or by 0.3 for an early metal's d and 0.7 for a metal's p."}, "notes": ["Our DFT code projects the states on free atoms' orbitals, made orthogonal by Löwdin's method, and our own script averages over energy, so counts and shares are approximate.", "A shell's centre is the mean energy of the middle 80% of its filled states, over all its element's atoms, and its marks are the means around their 10% and 90% points. Its count includes its share of the bonds, so a formally empty shell has one too.", "Energies are from the Fermi level, and states are counted down to −17 eV. A shell may have gaps between its marks, so its centre is a mean and needn't be a level. Weight in a distant band can pull a mark far out, and the centre too.", "Densities of states are of both spins, and are converged to about 5%, except beside narrow peaks and in dips. Those at the Fermi level are averaged over about 0.1 eV, so beside a steep edge they take in its tail.", "The rest of the states lies in shells that aren't named, such as most elements' outer s, or in no orbital, as between the atoms. Most metals' empty p shells aren't projected on, so their neighbours' counts and shares take in part of that weight.", "The d shell of Sc is wide enough to take in part of the neighbours' states, so its weight in the filled states and at the Fermi level can be too high."], "structure": {"cell": {"a": 3.742, "b": 14.718, "c": 3.668}, "sites": [["Sc", "4c", 0, 0.1031, 0.25], ["Si", "4c", 0, 0.4495, 0.25], ["Si", "4c", 0, 0.7492, 0.25]], "relaxed_in": "r²SCAN", "starting_structure": "a calculated one from the Open Quantum Materials Database"}, "values": {"filled_shells": {"Sc 3d": {"electrons_per_atom": 2.1, "centre_eV": -2.03, "lower_mark_eV": -6.7, "upper_mark_eV": -0.3}, "Si 3p": {"electrons_per_atom": 2.8, "centre_eV": -3.23, "lower_mark_eV": -8.0, "upper_mark_eV": -0.8}}, "states_at_the_fermi_level_per_eV_per_atom": 0.35, "mean_states_per_eV_per_atom_in_ranges_from_the_fermi_level": {"−1.5 to 0 eV": 0.55, "−0.3 to 0 eV": 0.42, "0 to 0.3 eV": 0.33, "0 to 1.5 eV": 0.27}, "shares_at_the_fermi_level_percent": {"Sc 3d": 47, "Si 3p": 44, "the rest": 9}, "states_at_the_fermi_level_per_eV_per_atom_of_its_element": {"Sc 3d": 0.49, "Si 3p": 0.23}}, "ground_state": {"method": "r²SCAN", "program": "our DFT code", "energy_above_hull_meV_per_atom": 73, "magnetic_order": "none"}, "notes_on_the_results": {"notes": ["Within 1.5 eV of the Fermi level the density of states, per eV and atom and averaged over about 0.1 eV, is highest (0.66) at −1.15 eV. Within 1.5 eV of the Fermi level it is lowest (0.13) at +1.05 eV."]}, "run_times": {"this_property": ["Our DFT code, r²SCAN single point with density of states (6 atoms, 10×10×10 k-mesh, 18×18×18 k-mesh for the density of states): 16 s on 16 vCPUs (AMD EPYC)."]}}